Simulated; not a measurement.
{"material": "amorphous Sc₀.₇Y₀.₃O₁.₅ on GaN", "family": "amorphous insulators on GaN and silicon carbide", "design": {"channel": "GaN", "host": "Sc", "guest": "Y", "share": 0.3, "nitrogen": 0}, "what": "band alignment of amorphous Sc₀.₇Y₀.₃O₁.₅ on GaN(0001)", "method": "The line-up is the mean of 7 stacks in r²SCAN, and the insulator's edges are the median of 5 vibrating cells in dielectric-dependent PBE0. All were quenched with the learned potential PET-MAD. The channel's edges are HSE06's, with spin–orbit coupling. The code is our DFT code, but for the channel's lattice and spin–orbit shift and the permittivity, which are VASP's. The interfaces are abrupt, with no interlayer. A stack has a gap if r²SCAN gives it over 0.3 eV at its one k-point. The others are averaged in, and the barriers are unsound if they are the majority. VASP is version 6.6.1, in our patched build r9 for the channel, and our patched build r10 for the permittivity. Stacks and cells of the glass are tested by their structures, with limits of our own, and those that fail are left out of the means. A stack fails if no chain of bonds leads through its insulator, if it holds a molecule of N₂, or if it partly crystallised. A cell of the glass fails for either of the last two reasons, and also counts as partly crystallised if neighbouring cations' bond-order vectors q₆ overlap by over 0.5 on average. One with a bond between two anions is also run in r²SCAN on 2×2×2 k-points, and fails unless it has a gap of at least 0.5 eV there. Any that fail several tests are counted under only one. The method's own check against measurements was made without these tests. PET-MAD gives forces in two ways, as the gradient of its energy and by a quicker direct prediction, which needn't agree with it. The glass alone was quenched with the gradient. The stacks, and the glasses in the method's own check against measurements, were quenched with the direct forces. On average, the middles of the stacks' films are 83% as dense as the glass. The optical permittivity is from r²SCAN in VASP.", "check_against_measurements": {"summary": "Barriers for holes were compared with 18 photoemission values from three groups, mostly of simple oxides on GaN. A change of insulator within one group's values was 0.63 eV off, against 1.03 eV for predicting no change, but among the metal oxides alone it was hardly better than predicting no change. Barriers for electrons failed the same check (1.6 eV off, no better than no change), and oxynitrides, the interface's own dipole and the other properties are unchecked.", "properties": {"barrier for holes": {"bar": "missed, with an error in a change of 0.63 eV, where 0.5 was allowed and predicting no change gives 1.03", "least_change_taken_as_resolved": "0.65 eV"}}, "failed": {"barrier for electrons": "an error in a change of 1.63 eV, against a bar of 0.50 and 1.60 for predicting no change"}}, "known_limit": "Against 12 measured cases on GaN and SiC, ten of this method's conduction edges were within about 0.8 eV, as often high as low. MgO's was about 3 eV too low, and that of an oxide of Al and Ti 1.5 eV too high. So a change in the barrier for electrons between insulators was no better than predicting none.", "caveats": ["By our own rule, a cell is partly crystallised if its cations' strongest Bragg peak is over half a perfect crystal's. Glassy ones have 0.15 to 0.4 of it, and some lie between.", "The hybrid's gaps of these glasses can miss those of real films by about 2 eV either way. Silica's is 9.9 eV against a measured 8.9 (Afanas'ev and Stesmans, 2000), and MgO's barriers on GaN are 2.3 eV for holes and 0.1 for electrons, against a measured 1.2 and 2.8 (Supardan and colleagues, 2019)."], "percent_of_stacks_with_a_gap": 100.0, "channel_gap_ev": 3.154, "values": {"electron_barrier_ev": 1.901, "hole_barrier_ev": 0.924, "insulator_gap_ev": 5.979, "density_g_cm3": 4.107, "optical_permittivity": 4.063}, "standard_errors_of_sampling": {"electron_barrier_ev": 0.167, "hole_barrier_ev": 0.152, "insulator_gap_ev": 0.105, "density_g_cm3": 0.03, "optical_permittivity": 0.02}, "tests_of_the_structures": {"stacks": {"calculated": 10, "passed": 7, "partly_crystallised": 3}, "cells_of_the_glass": {"calculated": 6, "passed": 5, "partly_crystallised": 1}}, "definitions": "The barrier for holes is the channel's valence edge less the insulator's, and that for electrons is the insulator's conduction edge less the channel's. By our own rule, the glass's valence edge passes over one filled level for every 20 anions, which in oxides usually puts it 0.2 to 0.7 eV under the highest, and with nitrogen can put it further. Its conduction edge passes over up to as many empty levels that are spread over fewer than ten atoms.", "run_times": ["r²SCAN and HSE06 on the channel's crystal in our DFT code (4 atoms): 11 s on 16 vCPUs (Intel Xeon).", "melt and quench of the insulator on the channel with PET-MAD, 10 runs (287 atoms): 957 to 1,281 s each on 16 vCPUs (AMD EPYC, Intel Xeon).", "r²SCAN relaxation of the stack in our DFT code, 10 runs (377 atoms): 318 to 1,004 s each on 16 vCPUs (AMD EPYC, Intel Xeon).", "melt, quench and vibrations of the glass with PET-MAD, on its energy's gradient, 6 runs (100 atoms): 3,804 to 4,006 s each on 4 vCPUs (AMD EPYC).", "r²SCAN relaxation of the glass in our DFT code, 6 runs (100 atoms): 79 to 200 s each on 16 vCPUs (AMD EPYC, Intel Xeon).", "levels of the glass in our DFT code, once with HSE06 and twice with dielectric-dependent PBE0, 6 runs (100 atoms): 194 to 535 s each on 16 vCPUs (AMD EPYC, Intel Xeon)."]}